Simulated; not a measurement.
{"formula": "In2CrF6", "space_group": "C2/m", "property": "band gap", "method": {"name": "HSE06, without phonons or spin–orbit coupling", "program": "dft", "known_error": "In our tests HSE06 left no gap in two magnets that are measured to have one of about 1 eV or more."}, "notes": ["The calculation keeps the crystal's symmetry, so it could miss a gap that needs orbitals or charges to order, or atoms to pair.", "The remaining notes are on the crystal's structure and ground state.", "r²SCAN+U+rVV10 can choose the wrong magnetic order, or give one to a crystal that really has none."], "caution": "The crystal's structure or ground state is in some doubt; see the notes after the results.", "values": {"band_gap_eV": 0.0, "sizes_of_the_largest_moments_within_atomic_spheres_μB": {"Cr": 2.42}}, "structure": {"cell": {"a": 9.13, "b": 5.15, "c": 5.487, "beta": 90.73}, "sites": [["In", "4i", 0.3069, 0, 0.6107], ["Cr", "2a", 0, 0, 0], ["F", "4i", 0.208, 0, 0.9647], ["F", "8j", 0.0166, 0.255, 0.2501]], "relaxed_in": "r²SCAN+U+rVV10 (U = 1 eV on Cr)", "starting_structure": "a calculated one from the Alexandria database"}, "ground_state": {"method": "r²SCAN+U+rVV10", "program": "dft", "energy_above_hull_meV_per_atom": 49, "band_gap_eV": 0.0, "magnetic_order": "antiferromagnetic"}, "notes_on_the_results": {"notes": ["The valence and conduction bands overlap, by at least 0.32 eV.", "The remaining notes are on the crystal's structure and ground state.", "The crystal comes out as a metal with its U, which suits insulators: a U favours moments, and an order of charges or orbitals that would open a gap can be missed."]}, "run_times": {"this_property": ["HSE06 single point with band energies, 2 runs (18 atoms, 60 k-points, bands at 6 k-points, spin-polarised): 91 s to 1.8 min each on 16 vCPUs (AMD EPYC).", "PBEsol+U single point, 2 runs (18 atoms, 12 k-points, spin-polarised): 8 s each on 4 vCPUs (AMD EPYC).", "PBEsol+U search for the lowest filling of the orbitals (18 atoms, 12 k-points, spin-polarised, light settings): 14 s on 4 vCPUs (AMD EPYC).", "Together these used 55 vCPU-minutes."]}}